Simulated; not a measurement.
{"formula": "CaO", "space_group": "Fm-3m", "property": "the optical frequencies, with the atoms that move in each", "method": {"name": "lattice dynamics at Γ, starting from the crystal as relaxed in BEEF-vdW", "program": "VASP 6.6.1", "run_in": "BEEF-vdW", "as_run": ["VASP calculated the vibrations at Γ from displacements in BEEF-vdW, for the relaxed crystal."], "in_general": "The harmonic frequencies at the zone centre of the primitive cell are calculated in the ground state's own method and magnetic order, for a metal or an insulator. They leave out the longitudinal shift, anharmonicity and the rest of the zone, so they can't show that a crystal is stable. Against 15 or more crystals' measurements, r²SCAN's and HSE06's highest frequency was typically 2 or 3% off, more if soft. Our DFT code gives the force constants, or VASP the forces on displaced atoms, from which our own scripts take them. The scripts impose the crystal's symmetry and the acoustic sum rule, and find the modes."}, "notes": ["VASP calculated the vibrations at Γ from displacements in BEEF-vdW, for the relaxed crystal."], "values": {"lowest_optical_vibration_at_Γ_in_cm⁻¹": 252, "highest_vibration_at_Γ_without_the_longitudinal_shift_in_cm⁻¹": 252}, "structure": {"cell": {"a": 4.853}, "sites": [["Ca", "4a", 0, 0, 0], ["O", "4b", 0.5, 0.5, 0.5]], "relaxed_in": "BEEF-vdW", "starting_structure": "a measured one from the Crystallography Open Database"}, "notes_on_the_results": {"notes": ["Optical vibrations at Γ in cm⁻¹: 252 (×3). Its kinetic energy is 71% O and 29% Ca. In a polar crystal these are the transverse frequencies.", "Each element's frequency in cm⁻¹, if one of its atoms moved in every primitive cell, all in step, with the other atoms held, as a root mean square over sites and directions: Ca 135 and O 213. That leaves out the forces between an atom and its own copies, the nearest 3.4 Å away, so an atom that moved alone could be far faster. The root mean square of all the frequencies at Γ, with the three acoustic ones as zero, is 178 cm⁻¹."]}, "run_times": {"this_calculation": ["VASP, BEEF-vdW forces in one displaced cell for Γ phonons, 2 runs (2 atoms, 7×7×7 k-mesh): 21 to 42 s each on 16 vCPUs (AMD EPYC)."]}}